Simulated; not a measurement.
{"formula": "Ba6As2ON", "space_group": "P2_1/c", "property": "relaxed structure and formation energy", "method": {"name": "r²SCAN+rVV10", "program": "dft"}, "notes": ["A learned potential took the relaxation's first steps, and DFT finished it. No distortion of lower symmetry was looked for, except any that an order of spins or orbitals brings, so the crystal may be unstable against one.", "The hull is built from a list of measured and predicted phases of these elements, in the same method. Most of those were relaxed by a learned potential and then loosely by DFT, which in a few left the potential's cell as it was.", "The states at the Fermi level are averaged over about 0.1 eV.", "A label such as Ba1 counts that element's sites, in the structure's order.", "The formation energy is relative to bcc Ba, grey As, O₂ molecules and N₂ molecules.", "Our list of phases has no other structure of this formula, so none was compared."], "structure": {"cell": {"a": 7.488, "b": 7.564, "c": 13.017, "beta": 125.18}, "sites": [["Ba", "4e", 0.1824, 0.0131, 0.2511], ["Ba", "4e", 0.2477, 0.7082, 0.037], ["Ba", "4e", 0.3275, 0.2103, 0.0349], ["As", "4e", 0.2603, 0.0395, 0.75], ["O", "2a", 0, 0, 0], ["N", "2d", 0.5, 0, 0.5]], "relaxed_in": "r²SCAN+rVV10", "before_relaxation": {"source": "a calculated one from the Alexandria database", "space_group": "P2_1/c", "cell": {"a": 7.561, "b": 7.84, "c": 13.165, "beta": 125.03}, "sites": [["Ba", "4e", 0.1704, 0.0221, 0.251], ["Ba", "4e", 0.2508, 0.7021, 0.0436], ["Ba", "4e", 0.3378, 0.2058, 0.041], ["As", "4e", 0.2685, 0.0539, 0.7508], ["O", "2a", 0, 0, 0], ["N", "2d", 0.5, 0, 0.5]]}}, "values": {"formation_energy_eV_per_atom": -1.412, "energy_above_hull_meV_per_atom": 44, "cohesive_energy_eV_per_atom": 4.12, "band_gap_eV": 0.0, "states_at_fermi_level_per_eV_per_atom": 0.42, "unenhanced_sommerfeld_coefficient_mJ_per_K2_per_mol_of_atoms": 0.99, "density_g_per_cm3": 5.53, "volume_Å3_per_atom": 30.13, "magnetic_order": "none", "dimensions_of_bonding": 3, "is_polar": false, "nearest_neighbours_Å": {"Ba–N": 2.7, "Ba–O": 2.72, "Ba–As": 3.3}, "neighbours": {"Ba1": "1 N at 2.70 Å, 1 O at 2.72 Å (N–Ba–O 158°), 4 As (2 at 3.33 to 3.44 and 2 at 4.20 to 4.22 Å) and 8 Ba at 3.80 to 3.87 Å [BaNOAs₄ octahedron, uneven bonds, angles 77 to 107°]", "Ba2": "1 N at 2.71 Å, 1 O at 2.74 Å (N–Ba–O 155°) and 3 As (1 at 3.30, 1 at 3.62 and 1 at 3.70 Å) [BaNOAs₃ square pyramid]", "Ba3": "1 N at 2.71 Å, 1 O at 2.73 Å (N–Ba–O 156°) and 3 As (1 at 3.31, 1 at 3.65 and 1 at 3.68 Å) [BaNOAs₃ square pyramid]", "As": "10 Ba (8 at 3.30 to 3.70 and 2 at 4.20 to 4.22 Å)", "O": "6 Ba (2 at 2.72, 2 at 2.73 and 2 at 2.74 Å)", "N": "6 Ba (2 at 2.70 and 4 at 2.71 Å)"}, "lowest_mixture_of_other_formulas": [{"formula": "Ba4As2O", "space_group": "I4mm", "share_of_atoms": 0.7, "formation_energy_eV_per_atom": -1.807, "structure_is_by_analogy": true}, {"formula": "Ba2N", "space_group": "R-3m", "share_of_atoms": 0.3, "formation_energy_eV_per_atom": -0.637, "structure_is_from": "the Materials Project"}], "energy_above_that_mixture_meV_per_atom": 44}, "notes_on_the_results": {"notes": ["Through its 4 As, 1 O and 1 N, Ba1 shares faces with 4 Ba, edges with 8 Ba, and corners with 18 Ba (Ba–N/O/As–Ba 106 to 180°). Through their 3 As, 1 O and 1 N, Ba2 and Ba3 each share faces with 2 Ba, edges with 8 Ba, and corners with 15 Ba (Ba–N/O/As–Ba 106 to 180°).", "The relaxation ended with a net 0.18 μB in its cell of 20 atoms, which counts as only a trace, so the final run had no spin."], "on_the_method": {"known_error": "On compounds with a large volume per atom in our tests, it missed measured formation enthalpies by 0.06 eV per atom and volumes by 1.7% on average. Its competing phases and elements may have used any of our builds. Put on one zero, their energies agreed within 0.13 meV per atom in nine of ten, but about one magnetic run in fifty ended in another state."}}, "run_times": {"relaxation_and_ground_state": ["The learned potential PET-MAD, first guess at the structure, which DFT may not use (20 atoms): 18 s on 4 vCPUs (AMD EPYC).", "r²SCAN+rVV10 single point, 4 runs (20 atoms): from 9 s (60 k-points, light settings) to 27 s (60 k-points, spin-polarised, light settings) on 16 vCPUs (Intel Xeon), summing to 70 s.", "r²SCAN+rVV10 relaxation (20 atoms, 72 k-points, spin-polarised, 7 steps): 73 s on 16 vCPUs (Intel Xeon).", "r²SCAN+rVV10 single point with band energies (20 atoms, 72 k-points, bands at 140 k-points): 67 s on 16 vCPUs (Intel Xeon).", "Together these used 57 vCPU-minutes."]}}